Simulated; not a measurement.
{"formula": "K2AgLaBr6", "space_group": "P2_1/c", "property": "relaxed structure and formation energy", "method": {"name": "r²SCAN+rVV10", "program": "dft"}, "notes": ["A learned potential took the relaxation's first steps, and DFT finished it. No distortion of lower symmetry was looked for, except any that an order of spins or orbitals brings, so the crystal may be unstable against one.", "The hull is built from a list of measured and predicted phases of these elements, in the same method. Most of those were relaxed by a learned potential and then loosely by DFT, which in a few left the potential's cell as it was.", "In our tests the cohesive energies of 22 transition metals missed by 0.4 eV per atom on average, and a compound carries its elements' errors in proportion.", "A label such as Br1 counts that element's sites, in the structure's order.", "The formation energy is relative to bcc K, fcc Ag, double hcp La and solid Br₂.", "Our list of phases has no other structure of this formula, so none was compared.", "r²SCAN+rVV10 puts Cu's and Ag's filled d levels too high, so such a compound's gap is typically 1 to 2 eV too narrow, and can close."], "structure": {"cell": {"a": 7.427, "b": 8.096, "c": 12.951, "beta": 122.87}, "sites": [["K", "4e", 0.2065, 0.0936, 0.7448], ["Ag", "2a", 0, 0, 0], ["La", "2d", 0.5, 0, 0.5], ["Br", "4e", 0.1196, 0.1905, 0.4421], ["Br", "4e", 0.2606, 0.6888, 0.442], ["Br", "4e", 0.3653, 0.032, 0.2426]], "relaxed_in": "r²SCAN+rVV10", "before_relaxation": {"source": "a calculated one from the Alexandria database", "space_group": "P2_1/c", "cell": {"a": 7.747, "b": 8.213, "c": 13.374, "beta": 124.4}, "sites": [["K", "4e", 0.2188, 0.08, 0.7471], ["Ag", "2a", 0, 0, 0], ["La", "2d", 0.5, 0, 0.5], ["Br", "4e", 0.1363, 0.1947, 0.4431], ["Br", "4e", 0.2534, 0.6987, 0.4449], ["Br", "4e", 0.3567, 0.0321, 0.2442]]}}, "values": {"formation_energy_eV_per_atom": -1.777, "energy_above_hull_meV_per_atom": 52, "cohesive_energy_eV_per_atom": 3.59, "band_gap_eV": 3.67, "gap_is_direct": false, "least_direct_gap_eV": 3.69, "density_g_per_cm3": 4.08, "volume_Å3_per_atom": 32.7, "magnetic_order": "none", "dimensions_of_bonding": 3, "is_polar": false, "nearest_neighbours_Å": {"Ag–Br": 2.84, "La–Br": 2.93, "K–Br": 3.26}, "neighbours": {"K": "8 Br at 3.26 to 3.91 Å [1 more Br at 4.46 Å]", "Ag": "6 Br (2 at 2.84, 2 at 2.87 and 2 at 2.89 Å) [AgBr₆ octahedron]", "La": "6 Br (2 at 2.93 and 4 at 2.94 Å) [LaBr₆ octahedron]", "Br1": "1 Ag at 2.89 Å, 1 La at 2.94 Å and 3 K (1 at 3.26, 1 at 3.43 and 1 at 3.69 Å)", "Br2": "1 Ag at 2.87 Å, 1 La at 2.94 Å and 3 K (1 at 3.29, 1 at 3.45 and 1 at 3.91 Å)", "Br3": "1 Ag at 2.84 Å, 1 La at 2.93 Å and 2 K at 3.26 Å"}, "lowest_mixture_of_other_formulas": [{"formula": "K2LaBr5", "space_group": "Pnma", "share_of_atoms": 0.8, "formation_energy_eV_per_atom": -2.177, "structure_is_from": "the Materials Project"}, {"formula": "AgBr", "space_group": "Fm-3m", "share_of_atoms": 0.2, "formation_energy_eV_per_atom": -0.436, "structure_is_from": "the Materials Project"}], "energy_above_that_mixture_meV_per_atom": 52}, "notes_on_the_results": {"notes": ["Through its 6 Br, Ag shares corners with 6 La. Through its 6 Br, La shares corners with 6 Ag. That count leaves out K.", "No moments survive from a start with parallel spins.", "The band gap is indirect, from the zone-boundary point k = (0, 0.5, 0.5) to the zone-boundary point k = (0.5, 0.5, 0). The least direct gap lies at the zone-boundary point k = (0, 0.5, 0.5). Here k is in the reciprocal axes of the conventional cell."], "on_the_method": {"known_error": "On compounds with a large volume per atom in our tests, it missed measured formation enthalpies by 0.06 eV per atom and volumes by 1.7% on average. Its competing phases and elements may have used any of our builds. Put on one zero, their energies agreed within 0.13 meV per atom in nine of ten, but about one magnetic run in fifty ended in another state."}}, "run_times": {"relaxation_and_ground_state": ["The learned potential PET-MAD, first guess at the structure, which DFT may not use (20 atoms): 8 s on 4 vCPUs (AMD EPYC).", "r²SCAN+rVV10 single point, 2 runs (20 atoms): 11 s (60 k-points) and 14 s (18 k-points, spin-polarised) on 16 vCPUs (Intel Xeon).", "r²SCAN+rVV10 relaxation (20 atoms, 18 k-points, 5 steps): 16 s on 16 vCPUs (Intel Xeon).", "r²SCAN+rVV10 single point with band energies, 4 runs (20 atoms, 18 k-points): from 7 s (bands at 7 k-points) to 31 s (bands at 59 k-points) on 16 vCPUs (Intel Xeon), summing to 77 s.", "Together these used 32 vCPU-minutes."]}}